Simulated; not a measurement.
{"formula": "GaAlAs2", "space_group": "R3m", "property": "point defect", "of": {"defect": "As on Ga's site"}, "method": {"name": "r²SCAN supercell at one k-point, searched from several starting structures in PBEsol, corrected for its size, and set against HSE06's band edges", "program": "VASP 6.6.1, with our DFT code for the band edges and the permittivity, and pydefect 0.10.1 for the correction", "known_error": "This sort of defect wasn't checked systematically, but donors' levels deeper than 0.1 eV were 0.4 eV from measured ones on average, and anion vacancies' 0.6 eV; formation energies were 0.5 eV off for Schottky and Frenkel pairs, nearly all in halides, and a like calculation of neutral oxygen vacancies was 0.8 eV off."}, "notes": ["Charges from +2 to −2 were calculated, in a supercell of 48 atoms whose images lie 10.6 Å apart. There, at one mean-value k-point, away from Γ, VASP relaxed 17 defect structures with PBEsol, and then, with r²SCAN, the best at each charge that the defect held. A relaxation stops, often at its first step in the second functional, once it is predicted to gain under 4 meV more in the first or 8 meV in the second, and that gain is counted. One that runs out of steps may have up to 50 meV left. The size correction (after Kumagai and Oba) uses a static permittivity of 11.7 to 11.8 by axis.", "Only the nearest neighbours are listed, so longer bonds may be left out.", "The remaining notes are on the crystal's structure and ground state.", "The gap in r²SCAN is typically 20 to 30% too narrow, by our tests."], "values": {"host_band_gap_eV": 1.72, "stable_charges": [2, 1, 0], "transition_levels": [{"charges": "+2/+1", "above_valence_band_eV": 0.52, "below_conduction_band_eV": 1.2}, {"charges": "+1/0", "above_valence_band_eV": 0.94, "below_conduction_band_eV": 0.78}], "formation_energy_with_fermi_level_at_valence_band_top_eV": {"+2": 0.23, "+1": 0.75, "0": 1.68, "-1": 3.65, "-2": 5.65}, "formation_energy_with_fermi_level_in_mid_gap_eV": 1.6, "growth_for_these_energies": {"favours_the_defect": "most", "chemical_potentials_from_elements_at_0_K_eV": {"As": 0.0, "Ga": -0.91}, "in_equilibrium_with": ["elemental As", "solid AlAs from the Materials Project"]}, "opposite_growth": {"chemical_potentials_from_elements_at_0_K_eV": {"As": -0.91, "Ga": 0.0}, "in_equilibrium_with": ["elemental Ga", "solid AlAs from the Materials Project"], "adds_to_formation_energy_eV": 1.81}, "unpaired_electrons": {"+2": 0, "+1": 1, "0": 0}, "capture_of_a_carrier": {"charge_before": 0, "captures": "hole", "zero_phonon_line_eV": 0.94, "relaxation_energy_eV": 0.14, "mean_phonon_energy_meV": 28, "huang_rhys_factor": 4.9, "classical_barrier_to_nonradiative_capture_eV": 1.19, "emission_peak_if_radiative_eV": 0.8, "emission_width_at_300_K_eV": 0.21}}, "structure": {"cell": {"a": 4.012, "c": 19.652}, "sites": [["Ga", "3a", 0, 0, 0], ["Al", "3a", 0, 0, 0.4995], ["As", "3a", 0, 0, 0.125], ["As", "3a", 0, 0, 0.6247]], "relaxed_in": "r²SCAN", "starting_structure": "a calculated one from the Materials Project"}, "ground_state": {"method": "r²SCAN", "program": "our DFT code", "energy_above_hull_meV_per_atom": 3, "magnetic_order": "none"}, "notes_on_the_results": {"notes": ["Aligned by the mean electrostatic potential, HSE06's valence-band top lies 0.20 eV below r²SCAN's, and its conduction-band bottom 0.19 eV above r²SCAN's, whose gap is 1.32 eV with the supercell's settings. Unless it is said below, a deep level stays put while those edges move, so its depth changes by that edge's shift.", "No negative state was found to be stable in the gap (though the crossing (0/−1) lies only 0.25 eV inside the conduction band).", "At a charge of +2, it has 4 As at 2.48 Å, where Ga had 4 As at 2.46 Å. At a charge of +1, with one unpaired electron and 79% of the atoms' spin on five As, it has 4 As at 2.55 Å, where Ga had 4 As at 2.46 Å. At a charge of 0, it has 4 As at 2.56 to 2.63 Å, where Ga had 4 As at 2.46 Å.", "At a charge of −2 it or the atoms near it can rearrange, but the best such structure that was found misses being stable by 0.54 eV where it comes nearest: it has 3 As at 2.56 to 2.62 Å, where Ga had 4 As at 2.46 Å (of which 1 As is now 3.23 Å away), and lies 0.9 Å off the site.", "These energies put the crystal 3 meV per atom above its competing phases of other formulas, which is within the functional's error, so it is taken as level with them, which narrows the chemical potentials' range or fixes them.", "At a charge of 0 the defect can capture a hole from the valence-band top, which frees 0.94 eV. The atoms then move, by 2.3 amu^½ Å in mass-weighted distance, and give 0.14 eV to phonons, so the emission peaks at 0.80 eV. Of that relaxation, 0.03 eV is the correction for the cell's size, mostly for the ions' polarisation beyond it. The motion and its forces are only those within the cell. By the forces that set off that motion, the phonons' mean energy is 28 meV, and so the Huang–Rhys factor is 4.9. That makes the band 0.14 eV wide at half its height in the cold, and 0.21 eV at 300 K. The two states' parabolas cross 1.2 eV up, which is the classical barrier to capture without light. Any error in HSE06's gap passes into these energies. Stiff modes rule the phonons' mean energy, so the Huang–Rhys factor is a lower bound. In our tests in GaN, this method's emission peaks were 0.15 to 0.9 eV too low."]}, "run_times": {"this_property": ["Our DFT code, r²SCAN single point (4 atoms, 108 k-points): 4 s on 4 vCPUs (AMD EPYC).", "Our DFT code, HSE06 single point with band energies (4 atoms, 196 k-points, bands at 1 k-point): 27 s on 16 vCPUs (AMD EPYC).", "Our DFT code, r²SCAN single point with band energies (4 atoms, 196 k-points, bands at 4 k-points): 8 s on 4 vCPUs (AMD EPYC).", "Our DFT code, r²SCAN DFPT Γ-point phonons, permittivity and Born charges with their ground state (4 atoms, 256 k-points, 864-point k-mesh for the density and further k-points of its own for the field's response): 47 s on 4 vCPUs (AMD EPYC 9R45).", "pydefect, finite-size charge corrections, 18 runs: 2 to 3 s each on 4 vCPUs, summing to 41 s.", "Its runs, timed or not, include those on the perfect crystal, and any on an element, but not those behind its hull of competing phases."]}}